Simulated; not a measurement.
{"formula": "Ag2VI3O11", "space_group": "Pbca", "property": "a calculation that gave no result", "of": "relaxed structure and ground state", "method": {"name": "rVV10", "program": "VASP 6.6.1", "in_general": "The crystal is relaxed with density functional theory in VASP, a plane-wave PAW code, using rVV10, a nonlocal van der Waals functional, with spin. DFT starts from a learned potential's guess (PET-MAD or PET-OMat) where that lies near the starting structure, and from the starting structure too where the guess goes far. A few collinear magnetic orders are tried wherever a moment survives, and the relaxation keeps the starting symmetry unless such an order lowers it. All this is at 0 K, for perfectly ordered crystals, without zero-point energy, spin–orbit coupling or a Hubbard U. VASP gives the energies, forces and stresses, and our own optimiser moves the atoms and the cell, with the stress corrected for the finite cutoff."}, "notes": ["Its times may leave out other runs that it had begun."], "structure": {"relaxed_in": null, "starting_structure": "a measured one from the Crystallography Open Database", "before_relaxation": {"space_group": "Pbca", "cell": {"a": 7.172, "b": 35.245, "c": 7.776}, "sites": [["Ag", "8c", 0.0529, 0.0834, 0.2249], ["Ag", "8c", 0.0536, 0.2385, 0.7829], ["V", "8c", 0.0485, 0.5805, 0.7778], ["I", "8c", 0.1777, 0.6847, 0.0531], ["I", "8c", 0.1871, 0.6484, 0.5332], ["I", "8c", 0.2482, 0.0076, 0.0165], ["O", "8c", 0.0179, 0.1196, 0.8801], ["O", "8c", 0.0458, 0.6867, 0.4612], ["O", "8c", 0.0545, 0.5301, 0.9022], ["O", "8c", 0.0561, 0.0369, 0.9447], ["O", "8c", 0.0747, 0.1869, 0.4173], ["O", "8c", 0.0835, 0.6055, 0.947], ["O", "8c", 0.1813, 0.6896, 0.8229], ["O", "8c", 0.202, 0.6213, 0.3351], ["O", "8c", 0.2211, 0.5312, 0.2225], ["O", "8c", 0.2207, 0.7336, 0.1053], ["O", "8c", 0.2348, 0.0738, 0.6925]]}}, "notes_on_the_results": {"notes": ["It was stopped before it finished."]}, "run_times": {"this_calculation": ["The learned potential PET-OMat, first guess at the structure, which DFT may not use (136 atoms): 37 s on 4 vCPUs (AMD EPYC).", "VASP, rVV10 single point, 6 runs (136 atoms): from 66 min (12 k-points, light settings) to 5.5 h (32 k-points) on 32 vCPUs, summing to 19 h.", "The learned potential PET-OMat, finite-difference Hessian to precondition DFT's relaxation, 5 runs (136 atoms): 33 to 52 s each on 4 vCPUs, summing to 3.5 min.", "VASP, rVV10 relaxation, unfinished (136 atoms, 12 k-points): 10 h on 32 vCPUs (AMD EPYC).", "VASP, rVV10 relaxation, 4 runs (136 atoms): from 3.1 h (9 k-points, 3 steps) to 6.5 h (4 k-points, 9 steps) on 32 vCPUs (AMD EPYC), summing to 21 h.", "VASP, rVV10 single point, unfinished (136 atoms, 12 k-points, spin-polarised, light settings): 10 h on 32 vCPUs (AMD EPYC).", "VASP, rVV10 single point with band energies, unfinished (136 atoms, 18 k-points): 10 h on 32 vCPUs (AMD EPYC).", "Together these used 2237 vCPU-hours."]}}